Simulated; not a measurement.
{"formula": "Tl2CrHf2S6", "space_group": "C2/m", "property": "magnetic ground state among collinear orders", "method": {"name": "r²SCAN", "program": "dft", "known_error": "On insulators without a U in our tests, it told rightly whether a magnet has a net moment or is an antiferromagnet in 124 of 135, missed measured ordered moments by 0.4 μB on average, and gave an order to 9 of 22 that really have none. Its competing phases and elements may have used any of our builds. Put on one zero, their energies agreed within 0.13 meV per atom in nine of ten, but about one magnetic run in fifty ended in another state."}, "notes": ["The moments are spins alone, and a site's is that within a sphere whose radius is about 0.4 of its atom's shortest bond.", "The values with spin–orbit coupling rest on a further run, with no atom moved and the spins started along c. All the others leave it out."], "caution": "Some of these results are doubtful; see the notes after them.", "structure": {"cell": {"a": 6.341, "b": 11.067, "c": 7.908, "beta": 105.03}, "sites": [["Tl", "4g", 0, 0.1638, 0], ["Cr", "2c", 0, 0, 0.5], ["Hf", "4h", 0, 0.3301, 0.5], ["S", "4i", 0.2675, 0, 0.3224], ["S", "8j", 0.2348, 0.1689, 0.6904]], "relaxed_in": "r²SCAN", "starting_structure": "a calculated one from the Alexandria database"}, "values": {"magnetic_order": "antiferromagnetic", "kind_of_order_is_decided_in_this_method": true, "net_moment_μB_per_formula_unit": 0.0, "site_moments_μB": {"Cr": [3.33, -3.33]}, "with_spin_orbit": {"sizes_of_spin_moments_μB": {"Cr": 3.32}}, "without_it_on_the_same_k_points": {"sizes_of_spin_moments_μB": {"Cr": 3.33}}, "list_of_orders": [{"order": "the ground state's order (spins opposed in none of the Cr–Cr pairs at 6.35 Å, all at 6.38 Å and none at 7.91 Å)", "energy_meV_per_magnetic_atom": -3.7}, {"order": "spins opposed in none of the Cr–Cr pairs at 6.35 Å, all at 6.38 Å and all at 7.91 Å", "energy_meV_per_magnetic_atom": -3.2}, {"order": "spins opposed in all of the Cr–Cr pairs at 6.35 Å, half at 6.38 Å and none at 7.91 Å", "energy_meV_per_magnetic_atom": -1.5}, {"order": "spins opposed in all of the Cr–Cr pairs at 6.35 Å, half at 6.38 Å and all at 7.91 Å", "energy_meV_per_magnetic_atom": -1.2}, {"order": "parallel spins", "energy_meV_per_magnetic_atom": 0}]}, "ground_state": {"method": "r²SCAN", "program": "dft", "energy_above_hull_meV_per_atom": 12}, "notes_on_the_results": {"notes": ["By their coarse meshes of k-points, the list's energies can be several meV off.", "Spins are parallel out to 6.34 Å, and opposed in all of the Cr–Cr pairs at 6.38 Å and in none at 7.91 Å. The spins form alternating (010) layers, 5.5 Å apart. With its spins parallel, the net moment is 4.00 μB per formula unit, which counts the spin outside the spheres too.", "This is the lowest state found from six collinear starts. The list's distances and energies, per Cr, are from rougher runs with fewer k-points, on the structure relaxed from parallel spins. With the two compared states relaxed and with the full k-points, this state lies 3.7 meV per Cr below parallel spins. The list leaves out further states, from +0.9 up.", "Calculated moments can open a gap as narrow as this crystal's in one that is really a metal, as r²SCAN's do in TaSe₂, though a real gap may also be wider."]}}